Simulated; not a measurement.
{"formula": "Sr2Mg16Al", "space_group": "R3m", "property": "plasma frequency and Fermi velocity", "method": {"name": "r²SCAN", "program": "The DFT code and BoltzTraP2 26.3.1", "known_error": "In our tests on 28 metals, its plasma frequencies missed the measured ones by 13% in the median and were mostly too high, most of all in the magnets Fe and FeSn, at 1.7 and 2.6 times the measured."}, "notes": ["BoltzTraP2 interpolated the bands from 1008 irreducible k-points. The sums over the Fermi surface are at 300 K, without spin–orbit coupling. The plasma frequency is Drude's, unscreened. All electrons are taken to have one mean free path λ, which isn't calculated. Correlations that make electrons heavier are left out."], "values": {"plasma_frequency_eV": 3.32, "rms_fermi_velocity_1e5_m_per_s": 5.08, "resistivity_times_mean_free_path_1e-16_ohm_m2": 24.6, "lowest_plasma_frequency_eV": 3.26, "highest_plasma_frequency_eV": 3.42, "resistivity_times_mean_free_path_along_best_axis_1e-16_ohm_m2": 22.1, "resistivity_times_mean_free_path_along_worst_axis_1e-16_ohm_m2": 26.0}, "structure": {"cell": {"a": 10.406, "c": 15.353}, "sites": [["Sr", "3a", 0, 0, 0], ["Sr", "3a", 0, 0, 0.3325], ["Mg", "3a", 0, 0, 0.5785], ["Mg", "9b", 0.1658, 0.8342, 0.1546], ["Mg", "9b", 0.1685, 0.8315, 0.5008], ["Mg", "9b", 0.1661, 0.8339, 0.8463], ["Mg", "18c", 0.0001, 0.2948, 0.6676], ["Al", "3a", 0, 0, 0.7689]], "relaxed_in": "r²SCAN", "starting_structure": "a calculated one from the Alexandria database"}, "ground_state": {"method": "r²SCAN", "program": "dft", "energy_above_hull_meV_per_atom": 17, "magnetic_order": "none"}, "notes_on_the_results": {"notes": ["The plasma frequency is 3.26 eV in the ab plane and 3.42 along c, with a root mean square of 3.32. On their own k-mesh, these sums have 0.41 states per eV and atom at the Fermi level.", "The resistivity times λ is 26.0 × 10⁻¹⁶ Ω m² in the ab plane and 22.1 along c, with a harmonic mean of 24.6."]}, "run_times": {"this_property": ["r²SCAN single point with band energies, 9 runs (19 atoms, 108 k-points): from 14 s (bands at 26 k-points) to 1.9 min (bands at 1,008 k-points) on 16 vCPUs (AMD EPYC), summing to 8.6 min.", "BoltzTraP2, band interpolation and Boltzmann transport, 5 runs (19 atoms, 7 bands): from 3 s (26 irreducible k-points) to 9 s (1,008 irreducible k-points) on 4 vCPUs (AMD EPYC), summing to 23 s.", "Together these used 2.3 vCPU-hours."]}}